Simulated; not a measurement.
{"formula": "Ag2Mn2TaS6", "space_group": "C2/m", "property": "orbital make-up of the electronic states", "method": {"name": "r²SCAN, with Löwdin's projections of the states", "program": "our DFT code", "known_error": "In our tests on 61 crystals, our DFT code and VASP agreed within 0.05 eV on a centre and 1 point on a share nine times in ten, but another choice of orbitals often changes a share by 10 to 60% of itself, and typically moves a centre by 0.1 eV, or by 0.3 for an early metal's d and 0.7 for a metal's p."}, "notes": ["Our DFT code projects the states on free atoms' orbitals, made orthogonal by Löwdin's method, and our own script averages over energy, so counts and shares are approximate.", "A shell's centre is the mean energy of the middle 80% of its filled states, over all its element's atoms, and its marks are the means around their 10% and 90% points. Its count includes its share of the bonds, so a formally empty shell has one too.", "Energies are from the Fermi level, and states are counted down to −12 eV, or −17 for Ta 5d and S 3p. A shell may have gaps between its marks, so its centre is a mean and needn't be a level. Weight in a distant band can pull a mark far out, and the centre too.", "Densities of states are of both spins, and are converged to about 5%, except beside narrow peaks and in dips. Those at the Fermi level are averaged over about 0.1 eV, so beside a steep edge they take in its tail.", "The rest of the states lies in shells that aren't named, such as most elements' outer s, or in no orbital, as between the atoms. Most metals' empty p shells aren't projected on, so their neighbours' counts and shares take in part of that weight.", "These states are calculated without spin–orbit coupling, which would split Ta 5d.", "The remaining notes are on the crystal's structure and ground state.", "Without a U, r²SCAN can turn an insulating sulfide or selenide with moments into a metal, as r²SCAN did GaV₄S₈ in our tests, though most such metals had no gap in HSE06 either.", "r²SCAN can give a metal moments that are too large, or that the real one lacks, and can choose the wrong order."], "caution": "The crystal's structure or ground state is in some doubt; see the notes after the results.", "structure": {"cell": {"a": 6.096, "b": 10.922, "c": 6.33, "beta": 89.91}, "sites": [["Ag", "4g", 0, 0.3354, 0], ["Mn", "4h", 0, 0.3336, 0.5], ["Ta", "2c", 0, 0, 0.5], ["S", "4i", 0.3195, 0, 0.7256], ["S", "8j", 0.1692, 0.1616, 0.2811]], "relaxed_in": "r²SCAN", "starting_structure": "a calculated one from the Alexandria database"}, "values": {"filled_shells": {"Ag 4d": {"electrons_per_atom": 9.8, "centre_eV": -3.78, "lower_mark_eV": -5.1, "upper_mark_eV": -2.1}, "Mn 3d": {"electrons_per_atom": 5.3, "centre_eV": -3.27, "lower_mark_eV": -4.9, "upper_mark_eV": -1.2}, "Ta 5d": {"electrons_per_atom": 3.5, "centre_eV": null, "lower_mark_eV": null, "upper_mark_eV": -1.3}, "S 3p": {"electrons_per_atom": 4.8, "centre_eV": -3.56, "lower_mark_eV": -5.7, "upper_mark_eV": -1.1}}, "states_at_the_fermi_level_per_eV_per_atom": 0.24, "mean_states_per_eV_per_atom_in_ranges_from_the_fermi_level": {"−1.5 to 0 eV": 0.44, "−0.3 to 0 eV": 0.4, "0 to 0.3 eV": 0.26, "0 to 1.5 eV": 0.36}, "shares_at_the_fermi_level_percent": {"S 3p": 55, "Mn 3d": 28, "Ta 5d": 8, "Ag 4d": 4, "the rest": 5}, "states_at_the_fermi_level_per_eV_per_atom_of_its_element": {"Ag 4d": 0.057, "Mn 3d": 0.37, "Ta 5d": 0.2, "S 3p": 0.24}}, "ground_state": {"method": "r²SCAN", "program": "our DFT code", "energy_above_hull_meV_per_atom": 61, "magnetic_order": "antiferromagnetic"}, "notes_on_the_results": {"notes": ["Part of Ta 5d lies far down, among the s bands, which pull its lower mark down to −10.9 eV, and can pull its centre too, which comes out at −4.46 eV, so neither is given as a value.", "Within 1.5 eV of the Fermi level the density of states, per eV and atom and averaged over about 0.1 eV, is highest (0.77) at +1.15 eV. Within 1.5 eV of the Fermi level it is lowest (0.013) at +0.55 eV.", "The remaining notes are on the crystal's structure and ground state.", "The crystal's relaxation moved far from the starting structure."]}, "run_times": {"this_property": ["Our DFT code, r²SCAN single point with density of states (22 atoms, 175 k-points, 768-point k-mesh for the density of states, spin-polarised): 3.8 min on 16 vCPUs (AMD EPYC)."]}}